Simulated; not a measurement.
{"material": "monolayer MoSi₂N₄ on Ag(110)", "family": "contacts to monolayer semiconductors", "design": {"channel": "MoSi2N4", "contact": "Ag", "face": "(110)"}, "system": "monolayer MoSi₂N₄ on Ag(110)", "channel": "MoSi₂N₄", "contact": "Ag", "contact_structure": "fcc", "contact_face": "(110)", "method": "One unstrained sheet on a slab of the contact, relaxed in r²SCAN+rVV10 by our DFT code, with 0.1 eV of Gaussian smearing, from a structure that the learned potential PET-MAD had chosen and relaxed. The free sheet's HSE06 band edges, with spin–orbit shifts from r²SCAN in VASP, are placed by the electrostatic potential at the sheet's innermost atoms. The values are the cells' weighted mean.", "check_against_measurements": {"summary": "Against published spectra of 18 monolayers on clean conductors (such as those of Bruix et al.), hole barriers were 0.20 eV off (root mean square, and 0.64 at worst), and the change from one channel to another 0.13 eV off, while three monolayer transistors' electron barriers (Xing et al. and Liu et al.) were 0.16 to 0.63 eV under the calculated ones. The change from one contact to another is much less sure: in those spectra it was 0.23 eV off, no better than predicting no change (0.20), and in devices, mostly of thicker flakes that were calculated as one sheet, it was 0.34 eV off against 0.42, a gain that rests on one laboratory's series, with only 5 of 14 large calculated changes measured at half their size or more. One more measured contact gave no result, as its relaxation didn't settle. A later comparison, with one spectrum each of MoSSe, WSSe, PtTe₂, phosphorene, arsenene and PbI₂ (such as that of Sakano et al.), was worse: their hole barriers were 0.38 eV off (0.73 for phosphorene), and a change of channel 0.41 eV, against 0.73 for predicting none. Beyond those, only the dichalcogenides of Mo and W, PtSe₂, InSe and GaSe were compared. The other properties, the metallic compounds and most of the other contacts weren't.", "properties": {"electron barrier": {"bar": "missed, with an error of 0.23 eV in a change of contact in spectra, against 0.20 for predicting no change, though it met the bar in devices and, over all the spectra, for a change of channel", "least_change_taken_as_resolved": "0.45 eV"}, "hole barrier": {"bar": "missed, with an error of 0.23 eV in a change of contact in spectra, against 0.20 for predicting no change, though it met the bar in devices and, over all the spectra, for a change of channel", "least_change_taken_as_resolved": "0.45 eV"}}, "failed": {"a barrier's change between two contacts, against spectra": "an error in a change of 0.23 eV, against a bar of 0.40 and 0.20 for predicting no change, though it beat that against devices"}}, "limits": "This is an ideal, clean and static contact to an undoped sheet, unlike a metal that is evaporated straight onto one. The free sheet's edges are moved rigidly, which leaves out the contact's screening of the gap and the mixing of their states. Barriers read from transistors can be far lower. Only pure Fe, Co and Ni have spin, and no charge density wave is looked for, though a contact's free top layer can relax into one. The sheet can shift one thin slab's work function by up to about 0.3 eV.", "definitions": "The electron barrier is the sheet's conduction edge less the Fermi level, and the hole barrier the Fermi level less its valence edge. The spacing is between the two facing planes of atoms. The work of separation parts the two without letting either relax.", "free_sheet": {"structure": "MoSi₂N₄ type (α₁)", "lattice_A": [2.889, 2.889], "ionisation_energy_eV": 5.873, "electron_affinity_eV": 3.496}, "values": {"electron_barrier_eV": 0.072, "hole_barrier_eV": 2.305, "work_function_of_slab_underside_eV": 4.198, "vacuum_level_change_on_adding_sheet_eV": -0.635, "rigid_work_of_separation_J_per_m2": 0.427, "spacing_between_outer_planes_A": 2.884}, "cells": [{"contact_thickness": "6 planes", "contact_strains": [0.0024, -0.0179], "area_A2": 57.84, "weight": 0.5, "values": {"electron_barrier_eV": 0.075, "hole_barrier_eV": 2.302, "work_function_of_slab_underside_eV": 4.195, "vacuum_level_change_on_adding_sheet_eV": -0.63, "rigid_work_of_separation_J_per_m2": 0.417, "spacing_between_outer_planes_A": 2.898}, "largest_force_eV_per_A": 0.014, "structure_from_learned_potential": {"cell_A": [[2.889, 0.0, 0.0], [0.0, 20.018, 0.0], [0.0, 0.0, 30.879]], "symbols": ["Mo", "N", "Si", "N", "N", "Si", "N", "Mo", "N", "Si", "N", "N", "Si", "N", "Mo", "N", "Si", "N", "N", "Si", "N", "Mo", "N", "Si", "N", "N", "Si", "N", "Mo", "N", "Si", "N", "N", "Si", "N", "Mo", "N", "Si", "N", "N", "Si", "N", "Mo", "N", "Si", "N", "N", "Si", "N", "Mo", "N", "Si", "N", "N", "Si", "N", "Ag", "Ag", "Ag", "Ag", "Ag", "Ag", "Ag", "Ag", "Ag", "Ag", "Ag", "Ag", "Ag", "Ag", "Ag", "Ag", "Ag", "Ag", "Ag", "Ag", "Ag", "Ag", "Ag", "Ag", "Ag", "Ag", "Ag", "Ag", "Ag", "Ag"], "positions_A": [[1.757, 7.677, 20.381], [1.757, 9.347, 21.637], [1.758, 9.346, 23.373], [3.203, 8.512, 23.877], [1.756, 9.343, 19.104], [1.758, 9.348, 17.391], [3.2, 8.506, 16.858], [3.203, 10.178, 20.377], [3.203, 11.848, 21.639], [3.204, 11.847, 23.374], [4.648, 11.014, 23.878], [3.205, 11.848, 19.118], [3.21, 11.848, 17.408], [4.655, 11.018, 16.879], [1.76, 12.682, 20.38], [1.759, 14.351, 21.636], [1.759, 14.35, 23.372], [3.204, 13.517, 23.877], [1.759, 14.352, 19.107], [1.765, 14.344, 17.392], [3.208, 13.51, 16.872], [3.205, 15.184, 20.376], [3.204, 16.854, 21.636], [3.204, 16.852, 23.372], [4.649, 16.019, 23.876], [3.208, 16.853, 19.108], [3.212, 16.859, 17.397], [4.659, 16.018, 16.861], [1.761, 17.686, 20.378], [1.758, 19.355, 21.638], [1.758, 19.354, 23.373], [3.204, 18.521, 23.877], [1.758, 19.356, 19.116], [1.759, 19.355, 17.406], [3.203, 18.527, 16.88], [3.204, 20.189, 20.378], [3.202, 21.858, 21.636], [3.203, 21.857, 23.371], [4.648, 21.023, 23.876], [3.203, 21.862, 19.105], [3.203, 21.855, 17.392], [4.65, 21.02, 16.873], [1.758, 22.691, 20.377], [1.756, 24.36, 21.637], [1.758, 24.359, 23.373], [3.203, 23.525, 23.876], [1.754, 24.356, 19.11], [1.753, 24.368, 17.4], [3.197, 23.53, 16.86], [3.201, 25.192, 20.378], [3.201, 26.861, 21.64], [3.202, 26.86, 23.375], [4.648, 26.027, 23.879], [3.201, 26.867, 19.118], [3.201, 26.854, 17.408], [4.646, 26.03, 16.89], [-0.081, 15.996, 14.252], [-0.042, 12.03, 14.241], [0.045, 8.036, 14.258], [0.06, 3.974, 14.262], [-0.004, 0.001, 14.258], [1.418, 18.011, 12.869], [1.405, 14.016, 12.846], [1.447, 10.02, 12.855], [1.48, 6.004, 12.88], [1.463, 1.993, 12.851], [2.889, 0.0, 11.364], [2.889, 16.014, 11.364], [2.889, 12.01, 11.364], [2.889, 8.007, 11.364], [2.889, 4.004, 11.364], [1.445, 2.002, 9.889], [1.445, 18.016, 9.889], [1.445, 14.012, 9.889], [1.445, 10.009, 9.889], [1.445, 6.005, 9.889], [2.889, 4.004, 8.371], [2.889, 0.0, 8.371], [2.889, 16.014, 8.371], [2.889, 12.01, 8.371], [2.889, 8.007, 8.371], [1.445, 6.005, 7.0], [1.445, 2.002, 7.0], [1.445, 18.016, 7.0], [1.445, 14.012, 7.0], [1.445, 10.009, 7.0]]}, "structure_after_dft": {"cell_A": [[2.889, 0.0, 0.0], [0.0, 20.018, 0.0], [0.0, 0.0, 30.879]], "symbols": ["Mo", "N", "Si", "N", "N", "Si", "N", "Mo", "N", "Si", "N", "N", "Si", "N", "Mo", "N", "Si", "N", "N", "Si", "N", "Mo", "N", "Si", "N", "N", "Si", "N", "Mo", "N", "Si", "N", "N", "Si", "N", "Mo", "N", "Si", "N", "N", "Si", "N", "Mo", "N", "Si", "N", "N", "Si", "N", "Mo", "N", "Si", "N", "N", "Si", "N", "Ag", "Ag", "Ag", "Ag", "Ag", "Ag", "Ag", "Ag", "Ag", "Ag", "Ag", "Ag", "Ag", "Ag", "Ag", "Ag", "Ag", "Ag", "Ag", "Ag", "Ag", "Ag", "Ag", "Ag", "Ag", "Ag", "Ag", "Ag", "Ag", "Ag"], "positions_A": [[1.751, 7.662, 20.442], [1.751, 9.33, 21.685], [1.752, 9.33, 23.42], [3.196, 8.496, 23.916], [1.751, 9.327, 19.193], [1.75, 9.332, 17.461], [3.194, 8.494, 16.958], [3.196, 10.163, 20.441], [3.197, 11.83, 21.688], [3.197, 11.832, 23.422], [4.642, 10.997, 23.918], [3.198, 11.833, 19.2], [3.2, 11.833, 17.47], [4.644, 10.999, 16.974], [1.753, 12.666, 20.445], [1.753, 14.334, 21.689], [1.753, 14.334, 23.423], [3.198, 13.499, 23.919], [1.753, 14.335, 19.199], [1.755, 14.333, 17.467], [3.199, 13.5, 16.974], [3.198, 15.168, 20.445], [3.198, 16.837, 21.689], [3.198, 16.836, 23.423], [4.642, 16.002, 23.92], [3.2, 16.836, 19.199], [3.202, 16.84, 17.469], [4.648, 16.003, 16.97], [1.754, 17.671, 20.445], [1.753, 19.339, 21.689], [1.753, 19.339, 23.423], [3.197, 18.505, 23.92], [1.753, 19.34, 19.201], [1.753, 19.339, 17.47], [3.198, 18.507, 16.975], [3.198, 20.174, 20.444], [3.197, 21.842, 21.687], [3.197, 21.841, 23.422], [4.642, 21.008, 23.918], [3.198, 21.843, 19.196], [3.198, 21.841, 17.464], [4.643, 21.007, 16.972], [1.752, 22.675, 20.442], [1.751, 24.344, 21.686], [1.752, 24.344, 23.42], [3.196, 23.51, 23.917], [1.75, 24.341, 19.195], [1.749, 24.347, 17.465], [3.193, 23.511, 16.961], [3.196, 25.177, 20.441], [3.196, 26.844, 21.686], [3.196, 26.845, 23.42], [4.641, 26.011, 23.917], [3.196, 26.848, 19.197], [3.195, 26.842, 17.466], [4.64, 26.012, 16.975], [-0.046, 16.011, 14.062], [-0.022, 12.016, 14.066], [0.028, 8.023, 14.082], [0.033, 3.988, 14.084], [-0.011, -0.003, 14.068], [1.425, 18.015, 12.722], [1.422, 14.011, 12.718], [1.447, 10.012, 12.72], [1.465, 6.005, 12.742], [1.453, 1.999, 12.719], [2.889, 0.0, 11.21], [2.889, 16.014, 11.21], [2.889, 12.01, 11.21], [2.889, 8.007, 11.21], [2.889, 4.004, 11.21], [1.445, 2.002, 9.784], [1.445, 18.016, 9.784], [1.445, 14.012, 9.784], [1.445, 10.009, 9.784], [1.445, 6.005, 9.784], [2.889, 4.004, 8.267], [2.889, 0.0, 8.267], [2.889, 16.014, 8.267], [2.889, 12.01, 8.267], [2.889, 8.007, 8.267], [1.445, 6.005, 6.919], [1.445, 2.002, 6.919], [1.445, 18.016, 6.919], [1.445, 14.012, 6.919], [1.445, 10.009, 6.919]]}}, {"contact_thickness": "7 planes", "contact_strains": [0.0024, -0.0179], "area_A2": 57.84, "weight": 0.5, "values": {"electron_barrier_eV": 0.07, "hole_barrier_eV": 2.307, "work_function_of_slab_underside_eV": 4.201, "vacuum_level_change_on_adding_sheet_eV": -0.64, "rigid_work_of_separation_J_per_m2": 0.437, "spacing_between_outer_planes_A": 2.87}, "largest_force_eV_per_A": 0.014, "structure_from_learned_potential": {"cell_A": [[2.889, 0.0, 0.0], [0.0, 20.018, 0.0], [0.0, 0.0, 32.347]], "symbols": ["Mo", "N", "Si", "N", "N", "Si", "N", "Mo", "N", "Si", "N", "N", "Si", "N", "Mo", "N", "Si", "N", "N", "Si", "N", "Mo", "N", "Si", "N", "N", "Si", "N", "Mo", "N", "Si", "N", "N", "Si", "N", "Mo", "N", "Si", "N", "N", "Si", "N", "Mo", "N", "Si", "N", "N", "Si", "N", "Mo", "N", "Si", "N", "N", "Si", "N", "Ag", "Ag", "Ag", "Ag", "Ag", "Ag", "Ag", "Ag", "Ag", "Ag", "Ag", "Ag", "Ag", "Ag", "Ag", "Ag", "Ag", "Ag", "Ag", "Ag", "Ag", "Ag", "Ag", "Ag", "Ag", "Ag", "Ag", "Ag", "Ag", "Ag", "Ag", "Ag", "Ag", "Ag", "Ag"], "positions_A": [[1.758, 7.678, 21.849], [1.758, 9.348, 23.104], [1.759, 9.346, 24.84], [3.204, 8.513, 25.344], [1.756, 9.344, 20.572], [1.758, 9.348, 18.859], [3.201, 8.506, 18.326], [3.204, 10.179, 21.845], [3.204, 11.848, 23.106], [3.204, 11.848, 24.842], [4.65, 11.014, 25.346], [3.206, 11.849, 20.586], [3.211, 11.849, 18.876], [4.656, 11.018, 18.347], [1.761, 12.683, 21.848], [1.76, 14.352, 23.104], [1.76, 14.351, 24.84], [3.205, 13.517, 25.344], [1.76, 14.353, 20.575], [1.766, 14.345, 18.859], [3.209, 13.511, 18.339], [3.206, 15.184, 21.844], [3.205, 16.854, 23.104], [3.205, 16.853, 24.84], [4.65, 16.019, 25.344], [3.209, 16.853, 20.575], [3.213, 16.86, 18.864], [4.66, 16.019, 18.328], [1.762, 17.687, 21.846], [1.759, 19.356, 23.106], [1.76, 19.355, 24.841], [3.205, 18.521, 25.345], [1.759, 19.357, 20.584], [1.76, 19.355, 18.873], [3.204, 18.528, 18.347], [3.205, 20.19, 21.846], [3.203, 21.859, 23.103], [3.204, 21.857, 24.839], [4.649, 21.024, 25.344], [3.204, 21.863, 20.573], [3.204, 21.856, 18.859], [4.651, 21.02, 18.341], [1.759, 22.691, 21.845], [1.757, 24.36, 23.104], [1.759, 24.359, 24.84], [3.204, 23.526, 25.344], [1.755, 24.356, 20.578], [1.754, 24.368, 18.868], [3.198, 23.53, 18.327], [3.202, 25.193, 21.846], [3.202, 26.861, 23.107], [3.204, 26.861, 24.842], [4.649, 26.027, 25.346], [3.202, 26.868, 20.585], [3.202, 26.855, 18.875], [4.647, 26.031, 18.357], [-0.08, 15.996, 15.724], [-0.041, 12.03, 15.713], [0.045, 8.038, 15.729], [0.06, 3.972, 15.733], [-0.003, 0.001, 15.73], [1.419, 18.011, 14.34], [1.406, 14.016, 14.318], [1.447, 10.02, 14.325], [1.479, 6.004, 14.352], [1.463, 1.992, 14.322], [2.889, 0.0, 12.842], [2.889, 16.014, 12.842], [2.889, 12.01, 12.842], [2.889, 8.007, 12.842], [2.889, 4.004, 12.842], [1.445, 2.002, 11.35], [1.445, 18.016, 11.35], [1.445, 14.012, 11.35], [1.445, 10.009, 11.35], [1.445, 6.005, 11.35], [2.889, 4.004, 9.892], [2.889, 0.0, 9.892], [2.889, 16.014, 9.892], [2.889, 12.01, 9.892], [2.889, 8.007, 9.892], [1.445, 6.005, 8.361], [1.445, 2.002, 8.361], [1.445, 18.016, 8.361], [1.445, 14.012, 8.361], [1.445, 10.009, 8.361], [2.889, 8.007, 7.0], [2.889, 4.004, 7.0], [2.889, 0.0, 7.0], [2.889, 16.014, 7.0], [2.889, 12.01, 7.0]]}, "structure_after_dft": {"cell_A": [[2.889, 0.0, 0.0], [0.0, 20.018, 0.0], [0.0, 0.0, 32.347]], "symbols": ["Mo", "N", "Si", "N", "N", "Si", "N", "Mo", "N", "Si", "N", "N", "Si", "N", "Mo", "N", "Si", "N", "N", "Si", "N", "Mo", "N", "Si", "N", "N", "Si", "N", "Mo", "N", "Si", "N", "N", "Si", "N", "Mo", "N", "Si", "N", "N", "Si", "N", "Mo", "N", "Si", "N", "N", "Si", "N", "Mo", "N", "Si", "N", "N", "Si", "N", "Ag", "Ag", "Ag", "Ag", "Ag", "Ag", "Ag", "Ag", "Ag", "Ag", "Ag", "Ag", "Ag", "Ag", "Ag", "Ag", "Ag", "Ag", "Ag", "Ag", "Ag", "Ag", "Ag", "Ag", "Ag", "Ag", "Ag", "Ag", "Ag", "Ag", "Ag", "Ag", "Ag", "Ag", "Ag"], "positions_A": [[1.752, 7.662, 21.904], [1.752, 9.33, 23.146], [1.753, 9.33, 24.881], [3.197, 8.496, 25.377], [1.752, 9.328, 20.655], [1.751, 9.332, 18.924], [3.194, 8.494, 18.42], [3.197, 10.164, 21.902], [3.198, 11.831, 23.149], [3.198, 11.832, 24.883], [4.643, 10.998, 25.379], [3.199, 11.833, 20.662], [3.201, 11.833, 18.933], [4.646, 11.0, 18.436], [1.754, 12.667, 21.906], [1.754, 14.335, 23.149], [1.754, 14.335, 24.883], [3.198, 13.5, 25.38], [1.754, 14.336, 20.66], [1.756, 14.333, 18.929], [3.2, 13.5, 18.434], [3.199, 15.169, 21.905], [3.2, 16.837, 23.149], [3.199, 16.837, 24.884], [4.643, 16.003, 25.38], [3.201, 16.837, 20.66], [3.204, 16.841, 18.931], [4.649, 16.003, 18.431], [1.755, 17.672, 21.906], [1.754, 19.34, 23.149], [1.754, 19.34, 24.884], [3.198, 18.505, 25.38], [1.754, 19.34, 20.662], [1.754, 19.339, 18.932], [3.199, 18.508, 18.436], [3.199, 20.174, 21.905], [3.198, 21.842, 23.148], [3.198, 21.842, 24.882], [4.642, 21.008, 25.379], [3.199, 21.843, 20.658], [3.198, 21.841, 18.927], [4.644, 21.007, 18.433], [1.753, 22.676, 21.904], [1.752, 24.344, 23.147], [1.752, 24.344, 24.881], [3.197, 23.51, 25.378], [1.751, 24.342, 20.658], [1.75, 24.347, 18.928], [3.194, 23.512, 18.423], [3.196, 25.178, 21.903], [3.197, 26.845, 23.147], [3.197, 26.846, 24.882], [4.642, 26.012, 25.378], [3.197, 26.848, 20.659], [3.196, 26.842, 18.929], [4.641, 26.012, 18.437], [-0.05, 16.01, 15.55], [-0.023, 12.016, 15.553], [0.029, 8.023, 15.572], [0.035, 3.989, 15.574], [-0.012, -0.004, 15.556], [1.425, 18.015, 14.203], [1.421, 14.012, 14.198], [1.447, 10.011, 14.201], [1.465, 6.005, 14.223], [1.452, 2.0, 14.202], [2.889, 0.0, 12.713], [2.889, 16.014, 12.713], [2.889, 12.01, 12.713], [2.889, 8.007, 12.713], [2.889, 4.004, 12.713], [1.445, 2.002, 11.258], [1.445, 18.016, 11.258], [1.445, 14.012, 11.258], [1.445, 10.009, 11.258], [1.445, 6.005, 11.258], [2.889, 4.004, 9.813], [2.889, 0.0, 9.813], [2.889, 16.014, 9.813], [2.889, 12.01, 9.813], [2.889, 8.007, 9.813], [1.445, 6.005, 8.311], [1.445, 2.002, 8.311], [1.445, 18.016, 8.311], [1.445, 14.012, 8.311], [1.445, 10.009, 8.311], [2.889, 8.007, 6.957], [2.889, 4.004, 6.957], [2.889, 0.0, 6.957], [2.889, 16.014, 6.957], [2.889, 12.01, 6.957]]}}], "notes_on_the_results": {"notes": ["in the slab's own method the sheet's conduction edge lies at +0.00 eV from the Fermi level, so with 0.1 eV of smearing electrons enter that band and hold the Fermi level there; the electron barrier uses HSE06's edge with its spin–orbit shift, which lies at +0.07 eV from that one"]}, "run_times": ["starting structure from the learned potential PET-MAD, 2 runs (86 to 91 atoms): 69 to 89 s each on 16 vCPUs (AMD EPYC).", "r²SCAN+rVV10 relaxation in our DFT code, 2 runs (86 to 91 atoms): 1,594 to 3,380 s each on 16 vCPUs (Intel Xeon).", "r²SCAN+rVV10 single point in our DFT code, 2 runs (86 to 91 atoms): 134 to 222 s each on 60 vCPUs (AMD EPYC).", "r²SCAN+rVV10 single points on the whole and its two parts in our DFT code, 2 runs (86 to 91 atoms): 269 to 462 s each on 16 vCPUs (AMD EPYC, Intel Xeon)."]}